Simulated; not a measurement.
{"formula": "La2Zr2O7", "space_group": "Cmc2_1", "property": "orbital make-up of the electronic states", "method": {"name": "r²SCAN, with Löwdin's projections of the states", "program": "our DFT code", "known_error": "In our tests on 61 crystals, our DFT code and VASP agreed within 0.05 eV on a centre and 1 point on a share nine times in ten, but another choice of orbitals often changes a share by 10 to 60% of itself, and typically moves a centre by 0.1 eV, or by 0.3 for an early metal's d and 0.7 for a metal's p."}, "notes": ["Our DFT code projects the states on free atoms' orbitals, made orthogonal by Löwdin's method, and our own script averages over energy, so counts and shares are approximate.", "A shell's centre is the mean energy of the middle 80% of its filled states, over all its element's atoms, and its marks are the means around their 10% and 90% points. Its count includes its share of the bonds, so a formally empty shell has one too.", "What a shell has below the lowest energy that is counted, as in the 2s bands of N, O and F, is left out, so its count can be short.", "Energies are from the valence-band top, and states are counted down to −12 eV. A shell may have gaps between its marks, so its centre is a mean and needn't be a level. Weight in a distant band can pull a mark far out, and the centre too.", "The shares of the highest filled and the lowest empty state are means over any states that are degenerate with them. Those within 0.3 eV can differ, since a flatter band nearby can outweigh that state.", "The rest of the states lies in shells that aren't named, such as most elements' outer s, or in no orbital, as between the atoms. Most metals' empty p shells aren't projected on, so their neighbours' counts and shares take in part of that weight.", "The d shell of La is wide enough to take in part of the neighbours' states, so its weight in the filled states can be too high.", "The f shell of La is empty in the free atom, so its count is mixed in from other states, and its weight in the filled states depends much on the projection.", "r²SCAN puts the empty f levels of La too low, so their share of the lowest empty states can be too high.", "The remaining notes are on the crystal's structure and ground state.", "The gap in r²SCAN is typically 20 to 30% too narrow, by our tests."], "values": {"filled_shells": {"La 5d": {"electrons_per_atom": 1.1, "centre_eV": -2.2, "lower_mark_eV": -3.3, "upper_mark_eV": -0.8}, "La 4f": {"electrons_per_atom": 0.2, "centre_eV": -1.21, "lower_mark_eV": -2.6, "upper_mark_eV": -0.3}, "Zr 4d": {"electrons_per_atom": 1.8, "centre_eV": -2.67, "lower_mark_eV": -3.6, "upper_mark_eV": -1.2}, "O 2p": {"electrons_per_atom": 4.9, "centre_eV": -1.62, "lower_mark_eV": -3.2, "upper_mark_eV": -0.3}}, "shares_within_0.3_eV_of_the_valence_band_top_percent": {"O 2p": 94, "La 5d": 2, "Zr 4d": 1, "La 4f": 1, "the rest": 2}, "shares_within_0.3_eV_of_the_conduction_band_bottom_percent": {"Zr 4d": 62, "La 4f": 22, "La 5d": 8, "O 2p": 7, "the rest": 1}, "shares_of_the_highest_filled_state_percent": {"O 2p": 97, "La 5d": 1, "the rest": 2}, "shares_of_the_lowest_empty_state_percent": {"Zr 4d": 70, "La 4f": 14, "La 5d": 10, "O 2p": 5, "the rest": 1}}, "structure": {"cell": {"a": 4.087, "b": 27.558, "c": 5.79}, "sites": [["La", "4a", 0, 0.0566, 0], ["La", "4a", 0, 0.2161, 0.4416], ["Zr", "4a", 0, 0.3423, 0.4534], ["Zr", "4a", 0, 0.4461, 0.9679], ["O", "4a", 0, 0.0415, 0.4389], ["O", "4a", 0, 0.1483, 0.9399], ["O", "4a", 0, 0.2849, 0.6849], ["O", "4a", 0, 0.2898, 0.195], ["O", "4a", 0, 0.3901, 0.7405], ["O", "4a", 0, 0.4114, 0.2746], ["O", "4a", 0, 0.4861, 0.6374]], "relaxed_in": "r²SCAN", "starting_structure": "a guess, made by putting other elements into another crystal's structure, and relaxing or resizing it with learned potentials"}, "ground_state": {"method": "r²SCAN", "program": "our DFT code", "energy_above_hull_meV_per_atom": 70, "magnetic_order": "none"}, "notes_on_the_results": {"notes": ["The remaining notes are on the crystal's structure and ground state.", "The crystal lies 70 meV per atom above another structure of this formula, a measured one (COD 2002248) in space group Fd-3m."]}, "run_times": {"this_property": ["Our DFT code, r²SCAN single point with density of states (22 atoms, 180 k-points, 1,960-point k-mesh for the density of states): 2.5 min on 16 vCPUs (AMD EPYC)."]}}